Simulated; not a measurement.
{"formula": "Rb2Sr2(CO3)3", "space_group": "I2_13", "property": "surface energy and band edges", "of": {"face": "(1 0 0)", "terminations": ["2 O, with 2 Rb at 0.51 Å and C2O2 at 1.10 Å beneath it as cut", "2 O, with C at 0.63 Å and 2 Sr at 1.79 Å beneath it as cut"]}, "method": {"name": "r²SCAN on a slab", "program": "dft"}, "notes": ["The cut isn't flat, but goes round some atoms.", "The slab's two sides differ, so its energy and stress are their means, and any pair of numbers is in the order of the terminations.", "The slab is bare and stoichiometric. A learned potential (PET-OMat) chose its cut and starting positions, from which r²SCAN relaxed it, with its middle held.", "The remaining notes are on the crystal's structure and ground state.", "The gap in r²SCAN is typically 20 to 30% too narrow, by our tests."], "caution": "Some of these results are doubtful; see the notes after them.", "structure": {"cell": {"a": 9.836}, "sites": [["Rb", "8a", 0.3106, 0.3106, 0.3106], ["Sr", "8a", 0.0404, 0.0404, 0.0404], ["C", "12b", 0.3413, 0, 0.25], ["O", "12b", 0.4732, 0, 0.25], ["O", "24c", 0.0193, 0.362, 0.2772]], "relaxed_in": "r²SCAN", "starting_structure": "a calculated one from the Materials Project", "slab": {"atoms": 160, "thickness_A": 24.6, "surface_cell": {"a": 9.84, "b": 9.84, "gamma": 90.0}}}, "values": {"mean_surface_energy_J_per_m2": null, "ionisation_energy_eV": null, "electron_affinity_eV": null}, "ground_state": {"method": "r²SCAN", "program": "dft", "energy_above_hull_meV_per_atom": 1, "magnetic_order": "none"}, "notes_on_the_results": {"notes": ["More than 3.5 Å below the face, neighbouring atoms move 0.6 Å against each other as the slab relaxes, so it may no longer be a piece of this crystal. So its figures are unreliable, and none is given as a value.", "The cut breaks 10.3 Sr–O (2.58 to 2.89 Å), 8.3 Rb–O (2.89 to 2.93 Å) and 4.1 Rb–C (3.13 Å) bonds per nm², besides 4.1 Rb–O (3.50 Å) contacts, for the two new faces together."], "on_the_method": {"known_error": "None applies, since it gives no value."}}, "run_times": {"this_property": ["The learned potential PET-OMat, first guess at the structure, which DFT may not use (32 atoms): 12 s on 4 vCPUs (AMD EPYC).", "The learned potential PET-OMat, screening and relaxations of candidate slabs, 5 runs (at most 128 atoms): from 4.3 min (1 face) to 16 min (7 faces) on 16 vCPUs, summing to 37 min.", "r²SCAN single point, 18 runs: from 15 s (32 atoms, 36 k-points) to 16 min (192 atoms, 24 k-points, cell with vacuum) on 16 vCPUs, summing to 66 min.", "r²SCAN single point, 4 runs (32 atoms): from 48 s (36 k-points) to 60 s (48 k-points) on 4 vCPUs, summing to 3.5 min.", "r²SCAN relaxation in a fixed cell, 2 runs (4 k-points, cell with vacuum): 46 s (96 atoms, 6 steps) and 2.1 min (160 atoms, 7 steps) on 16 vCPUs.", "r²SCAN single point with band energies (160 atoms, 9 k-points, bands at 14 k-points, cell with vacuum): 4.2 min on 16 vCPUs (AMD EPYC).", "r²SCAN single point with band energies (32 atoms, 3×3×3 k-mesh, bands at 1 k-point): 16 s on 4 vCPUs (AMD EPYC).", "HSE06 single point with band energies (32 atoms, 3×3×3 k-mesh, bands at 2 k-points): 35 s on 16 vCPUs (AMD EPYC).", "Together these used 30 vCPU-hours.", "These runs were for 6 cuts of its faces together."]}}